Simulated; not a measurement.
{"formula": "Pb2VO2(SeO3)2Cl", "space_group": "P2_1", "property": "a calculation that gave no result", "of": "a U for most anions' p and metals' d shells, and the gap", "method": {"name": "ACBN0, starting from the crystal as relaxed in r²SCAN", "program": "Octopus 16.4", "in_general": "ACBN0 gives most anions' p shells and most metals' filled or filling d shells a U, from their Hartree–Fock energy, self-consistently in PBEsol without spin–orbit coupling. Its orbitals aren't orthogonalised, which can change gaps by 1 eV. A magnet starts from its ground state's order, and its orbitals' states aren't searched. On 67 crystals, four magnetic, our tests missed measured gaps by 0.5 eV on average, and by up to 2.4. Our own scripts read the gaps from them."}, "notes": ["Its times may leave out other runs that it had begun."], "structure": {"cell": {"a": 8.404, "b": 5.297, "c": 10.774, "beta": 112.11}, "sites": [["Pb", "2a", 0.1771, 0, 0.1862], ["Pb", "2a", 0.2982, 0.4585, 0.5028], ["V", "2a", 0.3517, 0.4724, 0.94], ["Se", "2a", 0.1265, 0.963, 0.8052], ["Se", "2a", 0.4897, 0.4534, 0.2737], ["Cl", "2a", 0.1212, 0.9408, 0.4424], ["O", "2a", 0.0864, 0.4136, 0.2555], ["O", "2a", 0.1352, 0.2333, 0.8939], ["O", "2a", 0.1843, 0.7366, 0.934], ["O", "2a", 0.3268, 0.3848, 0.127], ["O", "2a", 0.3341, 0.5108, 0.7862], ["O", "2a", 0.4188, 0.709, 0.334], ["O", "2a", 0.4409, 0.2278, 0.3698], ["O", "2a", 0.4734, 0.1547, 0.969]], "relaxed_in": "r²SCAN", "starting_structure": "a measured one from the Crystallography Open Database"}, "notes_on_the_results": {"notes": ["The calculation was stopped at our limit on time or memory, which doesn't show that ACBN0 fails here."]}, "run_times": {"this_calculation": ["Octopus, PBEsol ACBN0 self-consistent DFT+U ground state, unfinished (28 atoms, 16 k-points, 32×50×64 real-space grid): 5.8 h on 32 vCPUs (Intel Xeon)."]}}